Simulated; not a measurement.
{"formula": "Fr2TlCuBr6", "space_group": "Fm-3m", "property": "band gap", "method": {"name": "HSE06, without phonons or spin–orbit coupling, but for the values that name the coupling", "program": "dft", "known_error": "In our tests HSE06 closed several narrow gaps, of up to 0.3 eV, and an optical one of 0.75 eV. A zero can also be false where the real crystal has a lower symmetry."}, "notes": ["The calculation keeps the crystal's symmetry, so it could miss a gap that needs orbitals or charges to order, or atoms to pair.", "The remaining notes are on the crystal's structure and ground state.", "Nearly all the compounds of Fr from which the hull is built are copies of like elements' compounds, so a missing competing phase is likelier than usual.", "r²SCAN+rVV10 puts Cu's and Ag's filled d levels too high, so such a compound's gap is typically 1 to 2 eV too narrow, and can close."], "structure": {"cell": {"a": 10.873}, "sites": [["Fr", "8c", 0.25, 0.25, 0.25], ["Tl", "4a", 0, 0, 0], ["Cu", "4b", 0.5, 0.5, 0.5], ["Br", "24e", 0.2621, 0, 0]], "relaxed_in": "r²SCAN+rVV10", "starting_structure": "a guess, made by putting other elements into another crystal's structure, with its cell estimated from like compounds, by learned potentials and a fit to DFT's volumes"}, "values": {"band_gap_eV": 0.0, "band_gap_with_spin_orbit_eV": 0.0}, "ground_state": {"method": "r²SCAN+rVV10", "program": "dft", "energy_above_hull_meV_per_atom": 0, "band_gap_eV": 0.0, "band_gap_with_spin_orbit_eV": 0.0, "magnetic_order": "none"}, "notes_on_the_results": {"notes": ["The valence and conduction bands overlap, by at least 0.13 eV.", "When HSE06 is made self-consistent with spin–orbit coupling, any gap is still under 0.05 eV."]}, "run_times": {"this_property": ["HSE06 single point with band energies (10 atoms, 4×4×4 k-mesh, bands at 3 k-points): 13 s on 32 vCPUs (AMD EPYC).", "HSE06 single point (10 atoms, 4×4×4 k-mesh): 27 s on 16 vCPUs (Intel Xeon).", "HSE06+SOC single point with band energies (10 atoms, 4×4×4 k-mesh, bands at 1 k-point): 51 min on 32 vCPUs (Intel Xeon).", "Together these used 27 vCPU-hours."]}}